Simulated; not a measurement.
{"formula": "MgCu8Sn3", "space_group": "P3m1", "property": "optical response and colour of a metal", "method": {"name": "r²SCAN", "program": "dft", "known_error": "In our tests on 21 metals, its reflectance near 633 nm missed the measured one by 4 percentage points in the median, but by 19 to 28 in copper, TiN and AuAl₂, and in an earlier test by 38 in VN."}, "notes": ["The spectrum is that of independent particles, without local fields or spin–orbit coupling. The free electrons' damping isn't calculated, but taken as 0.1 eV. The transitions between bands are smeared by 0.1 eV, and their lifetimes, which would smooth peaks and dips, are left out.", "A reflectance is a flat surface's at normal incidence, and the colour is that of its mirror reflection in daylight. They and ε are means over polarisations. The film is free-standing and has that mean ε, and the sunlight is AM1.5G. The sphere is far smaller than the wavelength, and a value for a range is a mean over photon energy.", "r²SCAN puts the filled d bands of Cu too high, so any transitions from them begin too low, in a true metal by some tenths of an eV.", "The lowest plasmon is taken as the first energy at which ε₁ rises through zero with an ε₂ under 2, or under 5 if that zero is sharp. The strongest peak of energy loss can lie far higher. Over 8 eV ε₁ often grazes zero, so the plasmon can be many eV wide, and another zero could have counted. Its energy hasn't been tested against measurement.", "The remaining notes are on the crystal's structure and ground state.", "r²SCAN puts grey tin, the reference for Sn, about 0.1 eV per atom too far below white tin, the metal (against the real difference in Mehl et al., arXiv:2010.07168). So a metal's formation energy can be about 0.1 eV too high for each Sn atom, as our fit to measured intermetallics also finds, with a wide scatter. That changes its energy above the hull only where elemental Sn is a competing phase."], "structure": {"cell": {"a": 5.026, "c": 8.137}, "sites": [["Mg", "1a", 0, 0, 0], ["Cu", "1b", "1/3", "2/3", 0.0535], ["Cu", "1b", "1/3", "2/3", 0.5513], ["Cu", "3d", 0.1648, 0.8352, 0.3031], ["Cu", "3d", 0.5002, 0.4998, 0.8038], ["Sn", "1a", 0, 0, 0.6277], ["Sn", "1c", "2/3", "1/3", 0.0973], ["Sn", "1c", "2/3", "1/3", 0.4925]], "relaxed_in": "r²SCAN", "starting_structure": "a calculated one from the Alexandria database"}, "values": {"unscreened_plasma_energy_of_free_electrons_eV": 5.37, "least_unscreened_plasma_energy_over_polarisations_eV": 5.11, "polarisation_of_plasmon_and_onset": "along c", "lowest_plasmon_eV": 14.09, "interband_onset_eV": null, "reflectance_percent": {"450 nm": 67, "550 nm": 74, "633 nm": 76, "650 nm": 76}, "permittivity_at_633_nm": {"ε1": -23, "ε2": 26}, "interband_ε2": {"0.5 eV": 123, "0.75 eV": 86, "1 eV": 62, "1.25 eV": 51, "1.5 eV": 43, "2 eV": 24, "3 eV": 12, "5 eV": 6.7}, "plasmonic_quality_−ε1/ε2_at_633_nm": 0.9, "colour_CIELAB": {"L*": 89, "a*": 1, "b*": 5, "C*": 5}, "sunlight_absorbed_by_an_opaque_piece_percent": 25, "daylight_through_a_10_nm_film_percent": 19, "width_of_hyperbolic_range_eV": 0.0, "absorption_of_a_small_sphere_in_water_um2_per_um3": {"400 to 700 nm": 12, "700 to 1350 nm": 2.5}, "mean_interband_ε2_from_800_to_2500_nm": 70}, "ground_state": {"method": "r²SCAN", "program": "dft", "energy_above_hull_meV_per_atom": 80, "magnetic_order": "none"}, "notes_on_the_results": {"notes": ["The free electrons' plasma energy is 5.37 eV (5.1 across c and 5.9 along c). The plasmon is given for light polarised along c, where the crystal conducts best. With the transitions between bands, the lowest plasmon lies at 14.09 eV, where that polarisation's ε₁ rises through zero and ε₂, with the free electrons' part, is 0.77.", "For light polarised along c, the ε₂ of the transitions between bands is already over 1 at 0.3 eV, the lowest energy that is looked at, so no onset is given. A clear window, in which it stays under 1 just above the plasmon, is looked for only where the plasmon lies under 5 eV.", "The absorption of a small sphere of it in water has no strong, clear peak between 0.5 and 5 eV, but rises to 79 μm² per μm³ by 5 eV. The sphere's plasmon needs ε₁ near −3.5 and a small ε₂."]}, "run_times": {"this_property": ["r²SCAN single point with independent-particle optics (12 atoms, 450 k-points, 158 bands, k·p interpolation between the k-points): 3.0 min on 4 vCPUs (Intel Xeon)."]}}